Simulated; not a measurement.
{"formula": "NaSr2ReO6", "space_group": "P2_1/c", "property": "band gap", "method": {"name": "HSE06, without phonons or spin–orbit coupling, but for the values that name the coupling", "program": "dft", "known_error": "In our tests on 25 oxides of early transition metals to which it gave 2 to 4 eV, HSE06 missed the measured gap, mostly an edge of absorption, by 0.4 eV on average, and was usually too wide."}, "notes": ["The change that spin–orbit coupling makes to the gap is from HSE06 made self-consistent with it.", "Coordinates of k are in the reciprocal axes of the conventional cell."], "caution": "The crystal's structure or ground state is in some doubt; see the notes after the results.", "values": {"band_gap_eV": 3.6, "gap_type": "indirect", "valence_top_at": "zone-boundary point k = (0, 0.5, 0)", "conduction_bottom_at": "Γ", "least_direct_gap_eV": 3.71, "least_direct_gap_at": "zone-boundary point k = (0.5, 0.5, −0.5)", "band_gap_with_spin_orbit_eV": 3.54, "least_direct_gap_with_spin_orbit_eV": 3.62}, "structure": {"cell": {"a": 5.687, "b": 5.869, "c": 9.858, "beta": 125.03}, "sites": [["Na", "2a", 0, 0, 0], ["Sr", "4e", 0.237, 0.0515, 0.7478], ["Re", "2d", 0.5, 0, 0.5], ["O", "4e", 0.1938, 0.1793, 0.4618], ["O", "4e", 0.2777, 0.7357, 0.4523], ["O", "4e", 0.3582, 0.0277, 0.276]], "relaxed_in": "r²SCAN", "starting_structure": "a calculated one from the Alexandria database"}, "ground_state": {"method": "r²SCAN", "program": "dft", "energy_above_hull_meV_per_atom": 0, "band_gap_eV": 2.61, "band_gap_with_spin_orbit_eV": 2.55, "magnetic_order": "none"}, "notes_on_the_results": {"notes": ["The remaining notes are on the crystal's structure and ground state.", "Learned potentials relaxed some other structures of this formula and put them higher, and DFT didn't calculate them, so one may still be lower."]}, "run_times": {"this_property": ["HSE06 single point with band energies, 2 runs (20 atoms): 14 s (18 k-points, bands at 3 k-points) and 30 s (36 k-points, bands at 7 k-points) on 16 vCPUs (Intel Xeon).", "HSE06+SOC single point with band energies (20 atoms, 18 k-points, bands at 3 k-points): 48 s on 32 vCPUs (AMD EPYC).", "Together these used 37 vCPU-minutes."]}}